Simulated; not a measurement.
{"formula": "NdIr2", "space_group": "Fd-3m", "property": "relaxed structure and ground state", "method": {"name": "vdW-DF3-opt2", "program": "VASP 6.6.1", "in_general": "The crystal is relaxed with density functional theory in VASP, a plane-wave PAW code, using vdW-DF3-opt2, a nonlocal van der Waals functional, with spin. DFT starts from a learned potential's guess (PET-MAD or PET-OMat) where that lies near the starting structure, and from the starting structure too where the guess goes far. A few collinear magnetic orders are tried wherever a moment survives, and the relaxation keeps the starting symmetry unless such an order lowers it. All this is at 0 K, for perfectly ordered crystals, without zero-point energy, spin–orbit coupling or a Hubbard U. VASP gives the energies, forces and stresses, and our own optimiser moves the atoms and the cell, with the stress corrected for the finite cutoff.", "caveats": ["Holding 4f in the core can leave false steps in formation energy against La and Lu, which keep it in the valence. We haven't measured them in vdW-DF3-opt2. A frozen 4f shell overstates the lanthanides' contraction. In our r²SCAN tests against measured cells, insulators' volumes were typically 2% too large with Pr or Nd and 1 to 2% too small with Dy to Tm, against 0.5% too large with Y, La or Lu.", "Our PAW files hold the 4f electrons of Nd in the core, as those of a trivalent ion, so its 4f moments and levels are left out unless a method treats that shell by name."]}, "notes": ["Nd is calculated as trivalent, with its 4f electrons held in the core, so their moment and levels are left out.", "Holding 4f in the core can leave false steps in formation energy against La and Lu, which keep it in the valence. We haven't measured them in vdW-DF3-opt2. A frozen 4f shell overstates the lanthanides' contraction. In our r²SCAN tests against measured cells, insulators' volumes were typically 2% too large with Pr or Nd and 1 to 2% too small with Dy to Tm, against 0.5% too large with Y, La or Lu."], "structure": {"origin_choice": 2, "cell": {"a": 7.64}, "sites": [["Nd", "8a", 0.125, 0.125, 0.125], ["Ir", "16d", 0.5, 0.5, 0.5]], "relaxed_in": "vdW-DF3-opt2", "starting_structure": "a measured one from the Crystallography Open Database", "before_relaxation": {"space_group": "Fd-3m", "origin_choice": 2, "cell": {"a": 7.605}, "sites": [["Nd", "8a", 0.125, 0.125, 0.125], ["Ir", "16d", 0.5, 0.5, 0.5]]}}, "values": {"volume_Å3_per_atom": 18.58, "density_g_per_cm3": 15.75, "formation_energy_eV_per_atom": -0.72, "band_gap_eV": 0.0, "magnetic_order_without_4f_moments": "none"}, "measured": ["Measured at an unlisted temperature: a = 7.605 Å (Lawrence et al., Physical Review B 29, 568, 1984; COD 1538594). The relaxed volume is 1.4% larger."], "notes_on_the_results": {"notes": ["Relaxed NdIr₂: space group Fd-3m, 6 atoms in the primitive cell, 18.58 Å³ per atom, 15.75 g/cm³", "Neighbours: Nd has 12 Ir at 3.17 Å and 4 Nd at 3.31 Å. Ir has 6 Ir at 2.70 Å and 6 Nd at 3.17 Å [icosahedron].", "Formation energy: −0.720 eV per atom, from double hcp Nd (space group P6_3/mmc) and fcc Ir (space group Fm-3m).", "Magnetism: no moments. No lower state came from starting with parallel spins. Nd's 4f moment is left out, since its 4f electrons are held in the core.", "Band gap (vdW-DF3-opt2): none, so it is a metal. The density of states at the Fermi level, averaged over about 0.1 eV, is 0.42 per eV per atom."]}, "run_times": {"this_calculation": ["VASP, vdW-DF3-opt2 single point, 4 runs (6 atoms): from 16 s (6×6×6 k-mesh, light settings) to 47 s (6×6×6 k-mesh, spin-polarised, light settings) on 16 vCPUs (AMD EPYC), summing to 2.4 min.", "The learned potential PET-OMat, finite-difference Hessian to precondition DFT's relaxation (6 atoms): 10 s on 4 vCPUs (AMD EPYC).", "VASP, vdW-DF3-opt2 relaxation (6 atoms, 6×6×6 k-mesh, 2 steps): 61 s on 16 vCPUs (AMD EPYC).", "VASP, vdW-DF3-opt2 single point with band energies (6 atoms, 432 k-points, bands at 45 k-points): 53 s on 16 vCPUs (AMD EPYC).", "Together these used 69 vCPU-minutes."]}}